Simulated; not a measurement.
{"title": "HBr splitting its H–Br bond, from starts over TiBr and O, on bare rutile TiO₂(110) (after 1 HBr)", "sort": "a cation's further halogenation", "process": "chemical etching, by neutral molecules or atoms in a vacuum, with no ions, light or solvent", "equation": "*TiBr + HBr(g) → *TiBr–Br + H (on 1 O)", "notation": "A star marks an atom that is bound to the rest of the solid, a dot a dangling bond, and (g) one molecule or atom in the gas. A cation is written with every halogen that touches it, shared ones included, and without its other anions, so that isn't its valence.", "surface": "bare rutile TiO₂(110). The surface had already been through *Ti + *O + HBr(g) → *Ti–Br + *O–H. Each earlier step gave the lowest such product that a search found, whatever its barrier.", "molecules": ["HBr, hydrogen bromide"], "series": [{"series": "A molecule parts over two of the surface's atoms (the etchant: HBr; the proton's relay: none; the earlier steps: 1 × HBr on one cation; the atoms to which its halves are drawn: a cation and O)", "what_changes": "the surface and its site", "here": "bare rutile TiO₂(110); Ti and O"}, {"series": "A molecule parts over two of the surface's atoms (the etchant: HBr; the proton's relay: none; the surface: bare rutile TiO₂(110); the atoms to which its halves are drawn: Ti and O; the earlier steps' gas: HBr)", "what_changes": "the number of earlier steps on that atom", "here": "1"}, {"series": "A molecule parts over two of the surface's atoms (the etchant: HX; the proton's relay: none; the surface: bare rutile TiO₂(110); the earlier steps: 1 × HX on one Ti; the atoms to which its halves are drawn: Ti and O)", "what_changes": "the halogen X", "here": "Br"}], "method": {"slab": "The slab was cut from the bulk crystal, with 3 trilayers, of which the lowest is held. Its back has split water, which stands in for the crystal below. For this record DFT relaxed all but the 54 held atoms of the slab's 128 (Ti₃₆H₁₃O₇₈Br), in a periodic cell of 10.97 by 10.97 Å at 72° (1.15 nm²) that is 25 Å high.", "dft": "Plane-wave PAW DFT, with a cutoff of 540 eV (around which the plane waves fade out), a 2×2 mesh of k-points shifted from Γ by 0.5 and 0.5 of a step, Gaussian smearing of 0.01 eV and a dipole correction. Each gas is one molecule in a box, at the same cutoff. Structures were converged on r²SCAN+rVV10's own forces, to 0.03 eV/Å unless a doubt says otherwise, by our optimiser, in which a learned potential only chooses the next point. Each energy is then a single point with a search for lower electronic states, magnetic ones included. The values in HSE06-D3(BJ), rev-vdW-DF2, RPBE and ωB97M-V are such single points on r²SCAN+rVV10's structures, and not those methods' own minima or saddles. RPBE has no dispersion term, so can put a state that dispersion binds, as it does a large adsorbed molecule, far too high.", "search": "Paths were searched with the potential PET-MAD (PET-MAD-S 1.6, learned from r²SCAN without spin), with D3(BJ) added. From 6 choices of reacting atoms it relaxed 80 poses with the bonds half made, tried to climb from 16 of them to saddles, and drove the bonds from 26 other starts, and found 0 paths. The choices were of these sorts: over two atoms that aren't bonded; over two bonded atoms. 2 of the lowest paths were then tried in DFT. The record gives one that runs downhill from the gas if there is one, and otherwise the lowest, preferring those without side reactions. Each saddle has a negative curvature in DFT, and was followed down on both sides. A lower path, or another reaction altogether, may exist. Any barrier between the gas and the path's start wasn't searched for in DFT. Beside those counts, a second search from 40 new starts, with another learned potential, offered DFT two further paths. The path that is given came from it. DFT also relaxed an adsorbed form that was built from a like step's. That gave the adsorbed complex.", "zero_point_terms": "They are harmonic, from the vibrations of 11 atoms at and around the reacting bonds, with all the others held.", "warnings": "The optimiser's points go through the program's interface for dynamics, which can warn of a trajectory's energy whenever the search jumps to an unrelated structure. A real change of electronic state at a given structure shows against its single point, and is then listed as a doubt."}, "known_errors": ["This sort of step hasn't been checked against measurements. Where 17 saddles from the same search were set against experiments, mostly for small molecules on silicon and metals, r²SCAN+rVV10's energy from the gas was off by 0.38 eV on average (70% of their mean size), and too low in 16.", "In a random 44 steps with a whole barrier, a harder search from another seed moved that by a mean 0.04 eV (3%), and lowered no highest saddle by over 0.05 eV, but in two it found only a barrier 0.3 or 0.5 eV (5 or 48%) higher. Of eight with a partial or stray path, it lowered one by 1.05 eV (75% of those barriers' mean). Of 11 with no barrier, it gave a saddle in one. ", "Energies are electronic ones, extrapolated to no smearing, with no zero-point, thermal or entropy terms and no spin–orbit coupling. They hold for this slab and coverage, and the slab's size wasn't varied for this case.", "A surface that earlier steps prepared may not be in its lowest form. "], "doubts": ["Some of these results are doubtful; see the notes after them."], "reacting_bonds": {"mechanism_searched": "The molecule's Br goes to Ti. Its H is drawn towards O, but may end elsewhere.", "site_and_mechanism": "over two bonded atoms", "bonds_to_form": ["Ti97–Br129"], "bonds_to_break": ["Br129–H130"], "pairs_that_the_search_drew_together": ["O109–H130"], "bonds_free_to_break_or_stay": ["Ti97–O109"]}, "outcome": "One saddle was found on the path. The reacting atom loses a halogen on the way, so the path doesn't end in the named product.", "values": [{"quantity": "barrier, for a later part of the step, on a path to another product", "definition": "The energy of the saddle less that of the adsorbed complex. The path itself starts 0.32 eV above the latter, and no barrier between those two was calculated.", "eV": {"r²SCAN+rVV10": 0.5, "HSE06-D3(BJ)": 0.52, "rev-vdW-DF2": 0.45, "RPBE": 0.34, "ωB97M-V": 0.44}, "agreement": "The slab's 4 methods with dispersion span 0.08 eV, or 16% of r²SCAN+rVV10's value.", "zero_point_term_to_add_eV": {"r²SCAN+rVV10": 0.01}}, {"quantity": "saddle's energy from the gas, for a later part of the step, on a path to another product", "definition": "The energy of the saddle less that of the reactants apart. It's negative where the saddle lies below the gas's level.", "eV": {"r²SCAN+rVV10": -0.17, "HSE06-D3(BJ)": -0.19, "rev-vdW-DF2": -0.1, "RPBE": 0.46, "ωB97M-V": -0.04}, "agreement": "The slab's 4 methods with dispersion agree on the sign, and span 0.15 eV, or 88% of r²SCAN+rVV10's value. RPBE, without dispersion, has the opposite sign to r²SCAN+rVV10.", "zero_point_term_to_add_eV": {"r²SCAN+rVV10": 0.03}}, {"quantity": "reverse barrier, for a part of the step, with further reactions", "definition": "The energy of the saddle less that of the path's end. It isn't that of the equation as written, since other bonds have changed too (in the path's end, Ti97–Br127 parted).", "eV": {"r²SCAN+rVV10": 0.37, "HSE06-D3(BJ)": 0.45, "rev-vdW-DF2": 0.28, "RPBE": 0.14, "ωB97M-V": 0.45}, "agreement": "The slab's 4 methods with dispersion span 0.17 eV, or 46% of r²SCAN+rVV10's value.", "zero_point_term_to_add_eV": {"r²SCAN+rVV10": -0.15}}, {"quantity": "largest rise, on a path to another product", "definition": "Each method's own largest rise from one state to a later one, between the reactants and the products, among the states that it calculated. In r²SCAN+rVV10 it's from the adsorbed complex to the saddle.", "eV": {"r²SCAN+rVV10": 0.5, "HSE06-D3(BJ)": 0.52, "rev-vdW-DF2": 0.45, "RPBE": 0.46, "ωB97M-V": 0.44}, "agreement": "The slab's 4 methods with dispersion span 0.08 eV, or 16% of r²SCAN+rVV10's value.", "zero_point_term_to_add_eV": {"r²SCAN+rVV10": 0.01}}, {"quantity": "adsorption energy", "definition": "The energy of the adsorbed complex less that of the reactants apart. It's negative where the gas binds, before it reacts. Only places near the reacting sites were searched.", "eV": {"r²SCAN+rVV10": -0.67, "HSE06-D3(BJ)": -0.72, "rev-vdW-DF2": -0.55, "RPBE": 0.12, "ωB97M-V": -0.48}, "agreement": "The slab's 4 methods with dispersion agree on the sign, and span 0.24 eV, or 36% of r²SCAN+rVV10's value. RPBE, without dispersion, has the opposite sign to r²SCAN+rVV10.", "zero_point_term_to_add_eV": {"r²SCAN+rVV10": 0.02}}, {"quantity": "reaction energy, with further reactions", "definition": "The energy of the path's end less that of the reactants apart. It's negative where the step releases energy. The product is the minimum in which this path ends, and may not be the lowest. It isn't that of the equation as written, since other bonds have changed too (in the path's end, Ti97–Br127 parted).", "eV": {"r²SCAN+rVV10": -0.54, "HSE06-D3(BJ)": -0.65, "rev-vdW-DF2": -0.37, "RPBE": 0.32, "ωB97M-V": -0.49}, "agreement": "The slab's 4 methods with dispersion agree on the sign, and span 0.28 eV, or 52% of r²SCAN+rVV10's value. RPBE, without dispersion, has the opposite sign to r²SCAN+rVV10.", "zero_point_term_to_add_eV": {"r²SCAN+rVV10": 0.18}}], "states": {"about": "All of these are r²SCAN+rVV10's, unless a key names another method. An atom's number is its place in the cell, and a bonded neighbour is any atom within about 1.3 times the sum of the covalent radii, which at a saddle can be a mere contact. Energies count from the surface before the step, with any arriving gas far away. An imaginary wavenumber is from DFT's curvature along a direction that the optimiser's model gave, so its size is a lower limit. Stiff vibrations are the harmonic ones above 1300 cm⁻¹, of the atoms around the reacting bonds alone. A slab's gap and edges are those of the whole thin slab at its k-points, surface states and underside included, so they aren't the material's own. Those points omit Γ, so they can overstate even the slab's gap, and serve only to compare states. Where a molecule has no bound empty level, its LUMO is a state of its box. The dipole is the whole cell's, and is positive where its positive end is on top.", "in_order": [{"state": "the surface before the step", "is": "a minimum", "lengths_Å": {"Ti97–O109": 1.96}, "bonded_neighbours_Å": {"Ti97": "O118 1.94, O117 1.95, O109 1.96, O114 1.96, O85 2.16, Br127 2.44", "O109": "Ti98 1.92, Ti97 1.96, Ti103 2.00"}, "bader_charges_e": {"Ti97": 2.29, "O109": -1.2}, "gap_eV": {"r²SCAN+rVV10": 2.39, "HSE06-D3(BJ)": 3.32}, "band_edges_from_the_vacuum_eV": {"r²SCAN+rVV10": {"highest_filled": -7.7, "lowest_empty": -5.3}, "HSE06-D3(BJ)": {"highest_filled": -8.22, "lowest_empty": -4.9}}, "dipole_e_Å": -0.6}, {"state": "the arriving gas", "is": "a molecule of HBr", "lengths_Å": {"Br129–H130": 1.42}, "stiff_vibrations_per_cm": [2637], "bonded_neighbours_Å": {"Br129": "H130 1.42", "H130": "Br129 1.42"}, "bader_charges_e": {"Br129": -0.13, "H130": 0.13}, "homo_lumo_gap_eV": {"r²SCAN+rVV10": 6.8, "HSE06-D3(BJ)": 7.31}}, {"state": "the adsorbed complex", "is": "a minimum off the path, the lowest that was found with the gas whole, which may lie at another site", "energy_eV": -0.67, "lengths_Å": {"Br129–H130": 1.59, "Br129–Ti102": 2.72, "H130–Br127": 1.81}, "bonded_neighbours_Å": {"Ti102": "O90 1.90, O117 1.93, O116 1.95, O114 1.95, O113 1.96, Br129 2.72", "Br127": "H130 1.81, Ti97 2.68", "Br129": "H130 1.59, Ti102 2.72", "H130": "Br129 1.59, Br127 1.81"}, "bader_charges_e": {"Ti102": 2.33, "Br127": -0.5, "Br129": -0.37, "H130": 0.28, "sum over the atoms from the gas": -0.09}, "gap_eV": {"r²SCAN+rVV10": 2.4, "HSE06-D3(BJ)": 3.3}, "dipole_e_Å": -0.61, "other_bonds_since_the_reactants": "Ti102–Br129 and Br127–H130 formed"}, {"state": "the path's start", "is": "a minimum", "energy_eV": -0.35, "lengths_Å": {"Ti97–Br129": 3.09, "Br129–H130": 1.43, "O109–H130": 3.08, "Ti97–O109": 1.96}, "other_bonds_since_the_reactants": "Ti102–Br127 formed, and O90–Ti102 and Ti97–Br127 parted"}, {"state": "the saddle", "is": "a saddle", "energy_eV": -0.17, "lengths_Å": {"Ti97–Br129": 3.11, "Br129–H130": 1.53, "O109–H130": 1.5, "Ti97–O109": 2.05}, "angles_deg": {"H130–Br129–Ti97": 51, "O109–Ti97–Br129": 66}, "imaginary_wavenumber_per_cm": 193, "stiff_vibrations_per_cm": [1512], "bonded_neighbours_Å": {"Ti97": "O85 1.81, O117 1.87, O114 1.92, O118 1.96, O109 2.05, Br129 3.11", "O109": "Ti98 1.97, Ti103 2.04, Ti97 2.05", "Br129": "H130 1.53, Ti97 3.11", "H130": "Br129 1.53"}, "bader_charges_e": {"Ti97": 2.32, "O109": -1.24, "Br129": -0.36, "H130": 0.32, "sum over the atoms from the gas": -0.04}, "gap_eV": {"r²SCAN+rVV10": 2.29, "HSE06-D3(BJ)": 3.2}, "dipole_e_Å": -0.6, "other_bonds_since_the_reactants": "Ti102–Br127 formed, and O90–Ti102 and Ti97–Br127 parted"}, {"state": "the path's end", "is": "a minimum", "energy_eV": -0.54, "lengths_Å": {"Ti97–Br129": 2.6, "Br129–H130": 2.13, "O109–H130": 1.0, "Ti97–O109": 2.21}, "stiff_vibrations_per_cm": [3151], "bonded_neighbours_Å": {"Ti97": "O117 1.82, O114 1.90, O85 1.94, O118 1.99, O109 2.21, Br129 2.60", "O109": "H130 1.00, Ti98 2.03, Ti103 2.10, Ti97 2.21", "Br129": "Ti97 2.60", "H130": "O109 1.00"}, "bader_charges_e": {"Ti97": 2.29, "O109": -1.28, "Br129": -0.58, "H130": 0.59, "sum over the atoms from the gas": 0.01}, "gap_eV": {"r²SCAN+rVV10": 1.86, "HSE06-D3(BJ)": 2.74}, "dipole_e_Å": -0.7, "other_bonds_since_the_reactants": "Ti102–Br127 formed, and O90–Ti102 and Ti97–Br127 parted"}]}, "structures": {"about": "Positions in Å of the reacting groups and the atoms that hold them, with the vacuum along +z. The minima and saddles are r²SCAN+rVV10's. The slab is periodic in its plane, so two bonded atoms may be printed a cell apart.", "the path's start": "O85 3.34 10.47 12.85; Ti97 3.32 10.46 14.67; Ti98 5.72 12.18 14.60; Ti103 2.70 14.01 14.89; O109 3.81 12.33 14.93; O114 1.42 10.59 14.91; O117 2.88 8.60 14.91; O118 5.26 10.35 14.93; Br129 3.41 10.61 17.76; H130 4.53 11.51 17.81", "the saddle": "O85 3.33 10.47 12.86; Ti97 3.32 10.38 14.67; Ti98 5.75 12.17 14.60; Ti103 2.69 14.02 14.89; O109 3.83 12.34 15.03; O114 1.43 10.58 14.93; O117 2.88 8.58 14.91; O118 5.26 10.33 14.89; Br129 3.60 11.06 17.69; H130 3.80 11.97 16.48", "the path's end": "O85 3.34 10.48 12.90; Ti97 3.30 10.28 14.84; Ti98 5.83 12.12 14.57; Ti103 2.63 14.09 14.85; O109 3.87 12.40 15.03; O114 1.42 10.54 14.90; O117 2.85 8.52 14.90; O118 5.29 10.33 14.84; Br129 3.51 10.70 17.39; H130 3.85 12.30 16.02"}, "notes_on_the_results": {"doubts": ["Binding on this face swings with the number of layers. On the bare slab, split water is bound about 0.1 eV (8%) more strongly than the mean for six and seven layers, and NH₃ within 2% of it. The slab's highest filled level lies in its lower half, about 0.3 eV inside the upper half's gap.", "By the path's end, Ti97–Br127 parted too. The search didn't ask for that, and the energies include it.", "Another proposed path, which might be lower, came to nothing in DFT. It reacted in another way first.", "One of the adsorbed forms that were tried reacted as DFT relaxed it, by this step or another, so there may be a way with no barrier.", "By the path's start Br127 has already moved by over 1 Å, with Ti102–Br127 formed, and Ti97–Br127 parted. No saddle was located for that, and one may lie higher."]}, "run_times": ["search for the lowest product with the learned potential PET-MAD and D3(BJ), 2 runs (128 to 130 atoms): 429 to 568 s each on 16 vCPUs (AMD EPYC).", "r²SCAN+rVV10 relaxation, with the learned potential PET-MAD choosing the steps, 5 runs (126 to 130 atoms): 69 to 267 s each on 16 vCPUs (AMD EPYC, AMD EPYC 9755, Intel Xeon 6975P-C).", "r²SCAN+rVV10 single point, with a search for lower electronic states, 8 runs (126 to 130 atoms): 163 to 579 s each on 16 vCPUs (AMD EPYC, AMD EPYC 9755, Intel Xeon).", "r²SCAN+rVV10 relaxation of a molecule in the DFT code, with the learned potential PET-MAD choosing the steps (2 atoms): 13 s on 8 vCPUs (AMD EPYC).", "r²SCAN+rVV10 single point of a molecule in the DFT code, with a search for lower electronic states (2 atoms): 16 s on 8 vCPUs (AMD EPYC).", "relaxations with the learned potential PET-MAD and D3(BJ) (128 atoms): 361 s on 8 vCPUs (AMD EPYC).", "search for the step's paths with the learned potential PET-MAD and D3(BJ) (130 atoms): 4,896 s on 16 vCPUs (Intel Xeon).", "starts for a second search with the learned potential PET-MAD and D3(BJ) (130 atoms): 546 s on 8 vCPUs (AMD EPYC).", "searches for saddles and their ends with a learned potential, and not DFT (130 atoms): 44 s on one shared H100.", "single points on a second search's paths with the learned potential PET-MAD and D3(BJ) (130 atoms): 116 s on 4 vCPUs (AMD EPYC).", "r²SCAN+rVV10 search for saddles and their ends in the DFT code, with the learned potential PET-MAD choosing the steps (130 atoms): 3,629 s on 16 vCPUs (Intel Xeon).", "rev-vdW-DF2 single point of a molecule in the DFT code, with a search for lower electronic states (2 atoms): 11 s on 8 vCPUs (AMD EPYC).", "RPBE single point of a molecule in the DFT code, with a search for lower electronic states (2 atoms): 6 s on 8 vCPUs (AMD EPYC).", "HSE06-D3(BJ) single point of a molecule in the DFT code, with a search for lower electronic states (2 atoms): 13 s on 8 vCPUs (AMD EPYC).", "ωB97M-V single point of a molecule in the DFT code, with a search for lower electronic states (2 atoms): 33 s on 8 vCPUs (AMD EPYC).", "rev-vdW-DF2 single point, with a search for lower electronic states (128 atoms): 165 s on 16 vCPUs (AMD EPYC).", "RPBE single point, with a search for lower electronic states (128 atoms): 154 s on 16 vCPUs (Intel Xeon 6975P-C).", "HSE06-D3(BJ) single point, with a search for lower electronic states (128 atoms): 1,693 s on 16 vCPUs (AMD EPYC).", "ωB97M-V single point, with a search for lower electronic states (128 atoms): 12,579 s on 16 vCPUs (AMD EPYC).", "rev-vdW-DF2 single points on 3 structures in the DFT code, with a search for lower electronic states (130 atoms): 684 s on 16 vCPUs (AMD EPYC 9755).", "RPBE single points on 3 structures in the DFT code, with a search for lower electronic states (130 atoms): 669 s on 16 vCPUs (AMD EPYC 9755).", "HSE06-D3(BJ) single points on 3 structures in the DFT code, with a search for lower electronic states (130 atoms): 93 s on one H100.", "ωB97M-V single points on 3 structures in the DFT code, with a search for lower electronic states (130 atoms): 234 s on one H100.", "r²SCAN+rVV10 force constants by finite differences in the DFT code, 4 runs (128 to 130 atoms): 912 to 2,581 s each on 16 vCPUs (AMD EPYC 9755, AMD EPYC 9R45, Intel Xeon).", "r²SCAN+rVV10 force constants by finite differences in the DFT code (2 atoms): 20 s on 8 vCPUs (AMD EPYC)."]}